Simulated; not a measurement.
{"material": "Pd on InAs(001)", "family": "semiconductors under one contact", "design": {"semiconductor": "InAs", "face": "(001)", "contact": "Pd"}, "name": "Pd on InAs(001)", "semiconductor": "InAs", "semiconductor_face": "(001)", "contact": "Pd", "contact_structure": "fcc", "contact_space_group": "Fm-3m", "spin": "none, so any magnetic order is left out", "terminating_element": null, "segregated_element": null, "method": "Periodic cells of alternating semiconductor and contact, each with two interfaces and its own orientation of the contact, which takes the strain. The learned potential PET-MAD chose each cell's endings and arrangement. Our DFT code then relaxed all but the semiconductor's middle in r²SCAN (PAW, 480 eV). A barrier joins r²SCAN's Fermi level to the bulk's HSE06 band edges through the electrostatic potential in that middle, with spin–orbit coupling in the valence edge. It and the interface energy are means of the cell's two interfaces. The interface energy is against the bulk semiconductor and the strained contact, whose strain energy is the learned potential's, at the chemical potentials given, which are in the middle of any range that is left free, and against the pure element for any added atoms. That with no reservoir has each cell at the potentials that favour it least, of those that the two crystals allow. A relaxation has settled once its forces are under 0.12 eV/Å and the next step promises under 0.03 eV, or once they are under 0.35 eV/Å and two steps have gained under 0.03 eV.", "check_against_measurements": {"summary": "The calculated electron barriers were compared with 84 published values, for cleanly laid metals and a few silicides on 16 semiconductors, and their difference between two semiconductors under one contact was 0.42 eV off (root mean square), or 0.38 eV without two partly finished cases. Diamond, SiC, GaN and ZnO were then set aside, as their barriers had been 0.6 to 1.2 eV off in separate checks of changing the contact, and on the other eleven it was 0.30 eV off, against 0.58 eV for predicting none, with barriers that were 0.16 eV too low on average, and nearly 0.4 eV on ZnS, ZnTe and CdTe. The difference between two contacts on one III–V crystal was worse than predicting none, and so was that between two nitrides or other such compounds on Si or Ge. On Ge, counting a later comparison, six of the seven contacts that were calculated under 0.35 eV measure 0.49 to 0.60. The ordered alloys, InAs, GaSb, AlSb, AlP, BP, BAs, BeTe, CdSe, the polar faces of CdS, compound contacts on any of these but Si and Ge, hole barriers, interface energies and the effect of changing the face are unchecked.", "properties": {"electron barrier": {"bar": "missed, with an error in a change of 0.42 eV, against a bar of 0.40 and 1.50 for predicting no change, once two partly finished cases are counted", "least_change_taken_as_resolved": "0.45 eV"}}, "failed": {"a barrier's change between two contacts on one III–V crystal": "an error in a change of 0.22 eV, against a bar of 0.40 and 0.17 for predicting no change", "a barrier's change between two nitrides or other such compounds on Si or Ge": "an error in a change of 0.36 eV, against a bar of 0.40 and 0.26 for predicting no change"}}, "notes": ["arsenic's chemical potential is against its layers as r²SCAN relaxed them, which lie much further apart than in grey arsenic", "every interface is clean and at 0 K; the search lets the outer 3 to 4 Å of each crystal mix, which for a reactive metal can take up most or all of the contact, as that may be only 11 Å thick", "the search is short and can miss the lowest arrangement, and the barriers have no image lowering or band bending", "the k-mesh is shifted to leave out the zone's centre, so states at a band's very edge aren't sampled; a negative barrier means that the Fermi level lies in the band, and its size is rough", "VASP supplied the band edges' small steps from the k-mesh to the true extrema, and the spin–orbit shift"], "caution": "Some of these results are doubtful; see the notes after them.", "electron_barrier_eV": -0.32, "hole_barrier_eV": 0.57, "hse06_band_gap_eV": 0.25, "interface_energy_J_per_m2": -0.75, "interface_energy_with_no_reservoir_J_per_m2": -0.65, "values_are": "means over the cells", "cells_without_a_result": 0, "barrier_standard_error_eV": 0.1, "barrier_standard_error_is": "from the 0.14 eV by which such a contact's cells usually scatter", "chemical_potentials_against_the_elements_eV": {"In": -0.39, "As": -0.39, "Pd": 0.0}, "cells": [{"contact_face": "(100)", "contact_strains_percent": [-1.2, -1.2], "area_angstrom2": 37.3, "formula": "As18In16Pd35", "electron_barrier_eV": -0.36, "hole_barrier_eV": 0.61, "interface_energy_J_per_m2": -0.77, "rough_electron_barriers_at_the_semiconductors_upper_and_lower_faces_from_the_field_in_its_middle_eV": [-0.42, -0.3], "k_mesh": [4, 4, 1], "largest_force_eV_per_angstrom": 0.097, "relaxation_settled": true, "thickest_mixed_layer_angstrom": 5.2, "contact_atoms": 35, "contact_atoms_over_3.6_angstrom_from_the_semiconductors": 9, "structure_from_the_learned_potential": {"lattice_angstrom": [[4.319, 4.319, 0.0], [-4.319, 4.319, 0.0], [-3.935, 0.067, 37.782]], "species": ["In", "Pd", "Pd", "Pd", "Pd", "As", "As", "Pd", "Pd", "Pd", "Pd", "Pd", "In", "As", "Pd", "As", "In", "In", "As", "As", "In", "In", "As", "As", "In", "In", "As", "As", "In", "In", "As", "As", "In", "In", "As", "As", "In", "In", "As", "As", "In", "In", "Pd", "As", "Pd", "Pd", "Pd", "Pd", "As", "Pd", "Pd", "Pd", "Pd", "Pd", "Pd", "Pd", "Pd", "Pd", "Pd", "Pd", "Pd", "Pd", "Pd", "Pd", "Pd", "Pd", "Pd", "Pd", "Pd"], "cartesian_positions_angstrom": [[0.577, 7.682, -15.351], [-0.433, 5.255, -15.328], [-1.247, 2.53, -15.264], [2.304, 4.254, -15.228], [1.309, 1.694, -15.179], [0.322, 3.665, -13.772], [-0.528, 0.661, -13.293], [-2.088, 4.369, -13.134], [1.41, 5.926, -13.025], [2.344, 2.995, -12.584], [-0.478, 2.524, -11.618], [0.331, 8.15, -11.179], [-0.504, 5.44, -11.142], [1.63, 2.603, -10.238], [2.079, 5.013, -10.209], [-2.045, 3.204, -9.803], [4.134, 4.344, -8.543], [0.137, 4.369, -8.301], [0.027, 2.12, -6.889], [-0.026, 6.562, -6.873], [-2.16, 2.16, -5.344], [2.16, 2.16, -5.344], [-2.16, 4.319, -3.818], [2.16, 4.319, -3.818], [4.319, 4.319, -2.29], [0.0, 4.319, -2.29], [0.0, 2.16, -0.764], [0.0, 6.478, -0.764], [-2.16, 2.16, 0.764], [2.16, 2.16, 0.764], [-2.16, 4.319, 2.29], [2.16, 4.319, 2.29], [4.319, 4.319, 3.818], [0.0, 4.319, 3.818], [0.0, 2.16, 5.344], [0.0, 6.478, 5.344], [2.145, 6.488, 6.881], [-2.144, 6.424, 6.829], [2.103, 4.257, 8.351], [-2.202, 4.358, 8.495], [-0.02, 3.822, 9.969], [4.114, 4.264, 10.057], [-2.522, 6.04, 10.614], [1.675, 6.137, 11.057], [-0.64, 2.482, 12.224], [2.521, 4.172, 12.291], [-0.181, 5.243, 12.292], [-3.385, 3.641, 12.398], [-2.546, 6.077, 13.016], [1.758, 6.069, 14.353], [0.864, 3.524, 14.453], [-1.687, 4.302, 14.472], [-0.8, 6.957, 14.473], [-0.019, 0.899, 14.479], [1.752, 1.767, 16.471], [-3.431, 3.478, 16.458], [0.035, 5.218, 16.458], [-0.853, 2.624, 16.464], [2.606, 4.367, 16.458], [0.026, 0.891, 18.455], [-0.844, 6.951, 18.46], [-1.7, 4.354, 18.454], [1.741, 6.083, 18.458], [0.883, 3.487, 18.464], [2.619, 4.365, 20.452], [1.759, 1.731, 20.441], [-3.431, 3.482, 20.482], [0.029, 5.22, 20.467], [-0.869, 2.639, 20.447]]}, "structure_relaxed_in_r2scan": {"lattice_angstrom": [[4.319, 4.319, 0.0], [-4.319, 4.319, 0.0], [-3.929, 0.081, 37.801]], "species": ["In", "Pd", "Pd", "Pd", "Pd", "As", "As", "Pd", "Pd", "Pd", "Pd", "Pd", "In", "As", "Pd", "As", "In", "In", "As", "As", "In", "In", "As", "As", "In", "In", "As", "As", "In", "In", "As", "As", "In", "In", "As", "As", "In", "In", "As", "As", "In", "In", "Pd", "As", "Pd", "Pd", "Pd", "Pd", "As", "Pd", "Pd", "Pd", "Pd", "Pd", "Pd", "Pd", "Pd", "Pd", "Pd", "Pd", "Pd", "Pd", "Pd", "Pd", "Pd", "Pd", "Pd", "Pd", "Pd"], "cartesian_positions_angstrom": [[0.556, 7.684, -15.415], [-0.439, 5.255, -15.335], [-1.259, 2.545, -15.276], [2.292, 4.243, -15.229], [1.292, 1.684, -15.212], [0.3, 3.67, -13.766], [-0.464, 0.638, -13.282], [-2.144, 4.342, -13.166], [1.403, 5.915, -13.017], [2.33, 2.998, -12.574], [-0.507, 2.516, -11.609], [0.336, 8.025, -11.158], [-0.546, 5.381, -11.181], [1.625, 2.649, -10.237], [2.086, 5.05, -10.194], [-2.013, 3.286, -9.751], [4.14, 4.37, -8.556], [0.183, 4.395, -8.298], [0.024, 2.141, -6.883], [-0.024, 6.588, -6.866], [-2.16, 2.16, -5.344], [2.16, 2.16, -5.344], [-2.16, 4.319, -3.818], [2.16, 4.319, -3.818], [4.319, 4.319, -2.29], [0.0, 4.319, -2.29], [0.0, 2.16, -0.764], [0.0, 6.478, -0.764], [-2.16, 2.16, 0.764], [2.16, 2.16, 0.764], [-2.16, 4.319, 2.29], [2.16, 4.319, 2.29], [4.319, 4.319, 3.818], [0.0, 4.319, 3.818], [0.0, 2.16, 5.344], [0.0, 6.478, 5.344], [2.147, 6.49, 6.883], [-2.143, 6.411, 6.83], [2.091, 4.257, 8.326], [-2.204, 4.351, 8.496], [-0.006, 3.816, 9.984], [4.103, 4.289, 10.048], [-2.527, 6.016, 10.69], [1.662, 6.151, 11.023], [-0.658, 2.481, 12.246], [2.507, 4.176, 12.293], [-0.172, 5.246, 12.319], [-3.407, 3.631, 12.406], [-2.556, 6.082, 13.093], [1.754, 6.068, 14.367], [0.867, 3.533, 14.474], [-1.693, 4.299, 14.488], [-0.797, 6.961, 14.486], [-0.025, 0.902, 14.503], [1.748, 1.767, 16.49], [-3.437, 3.471, 16.483], [0.04, 5.218, 16.474], [-0.86, 2.634, 16.486], [2.611, 4.374, 16.481], [0.026, 0.892, 18.456], [-0.846, 6.953, 18.461], [-1.702, 4.36, 18.454], [1.739, 6.084, 18.468], [0.882, 3.493, 18.465], [2.624, 4.384, 20.445], [1.763, 1.74, 20.443], [-3.43, 3.489, 20.478], [0.01, 5.224, 20.47], [-0.869, 2.644, 20.434]]}}, {"contact_face": "(100)", "contact_strains_percent": [4.2, 4.2], "area_angstrom2": 74.6, "formula": "As31In32Pd71", "electron_barrier_eV": -0.29, "hole_barrier_eV": 0.54, "interface_energy_J_per_m2": -0.74, "depth_of_the_deepest_atom_whose_bonding_differs_from_the_bulks_angstrom": 4.5, "k_mesh": [4, 4, 1], "largest_force_eV_per_angstrom": 0.04, "relaxation_settled": true, "thickest_mixed_layer_angstrom": 3.2, "contact_atoms": 71, "contact_atoms_over_3.6_angstrom_from_the_semiconductors": 34, "structure_from_the_learned_potential": {"lattice_angstrom": [[8.638, 0.0, 0.0], [0.0, 8.638, 0.0], [-4.09, 3.815, 37.081]], "species": ["Pd", "Pd", "Pd", "Pd", "Pd", "Pd", "Pd", "Pd", "Pd", "As", "Pd", "Pd", "In", "In", "In", "In", "Pd", "Pd", "Pd", "As", "As", "Pd", "Pd", "In", "In", "In", "In", "As", "As", "As", "As", "In", "In", "In", "In", "As", "As", "As", "As", "In", "In", "In", "In", "As", "As", "As", "As", "In", "In", "In", "In", "As", "As", "As", "As", "In", "In", "In", "In", "As", "As", "As", "As", "In", "In", "In", "In", "As", "As", "As", "As", "In", "In", "In", "In", "Pd", "Pd", "Pd", "Pd", "Pd", "As", "Pd", "Pd", "Pd", "Pd", "Pd", "As", "As", "As", "Pd", "Pd", "Pd", "Pd", "Pd", "Pd", "Pd", "Pd", "Pd", "Pd", "Pd", "Pd", "Pd", "Pd", "Pd", "Pd", "Pd", "Pd", "Pd", "Pd", "Pd", "Pd", "Pd", "Pd", "Pd", "Pd", "Pd", "Pd", "Pd", "Pd", "Pd", "Pd", "Pd", "Pd", "Pd", "Pd", "Pd", "Pd", "Pd", "Pd", "Pd", "Pd", "Pd", "Pd", "Pd"], "cartesian_positions_angstrom": [[0.731, 5.445, -13.445], [3.543, 5.456, -13.415], [0.673, 8.503, -13.363], [0.744, 2.732, -13.322], [3.64, 2.722, -13.299], [3.606, 8.441, -13.291], [6.502, 2.667, -13.204], [6.463, 5.486, -13.227], [6.447, 8.406, -13.099], [8.08, 6.867, -11.987], [1.942, 6.959, -11.532], [2.185, 1.328, -11.453], [4.676, 6.751, -11.462], [4.922, 1.324, -11.361], [8.124, 1.417, -11.352], [2.228, 4.127, -11.328], [8.064, 4.161, -11.178], [5.077, 4.054, -11.147], [6.669, 7.954, -10.147], [6.601, 5.364, -9.631], [2.242, 8.416, -9.602], [6.526, 2.017, -9.264], [2.827, 5.859, -9.216], [0.503, 4.463, -8.592], [4.478, 3.96, -8.472], [8.519, 0.07, -8.299], [4.719, -0.174, -8.363], [4.272, 6.273, -6.912], [4.344, 1.963, -6.838], [0.001, 6.489, -6.865], [0.003, 2.339, -6.955], [6.478, 2.16, -5.344], [6.478, 6.478, -5.344], [2.16, 2.16, -5.344], [2.16, 6.478, -5.344], [6.478, 4.319, -3.818], [6.478, 0.0, -3.818], [2.16, 4.319, -3.818], [2.16, 0.0, -3.818], [0.0, 0.0, -2.29], [0.0, 4.319, -2.29], [4.319, 0.0, -2.29], [4.319, 4.319, -2.29], [0.0, 2.16, -0.764], [0.0, 6.478, -0.764], [4.319, 2.16, -0.764], [4.319, 6.478, -0.764], [2.16, 6.478, 0.764], [2.16, 2.16, 0.764], [6.478, 6.478, 0.764], [6.478, 2.16, 0.764], [2.16, 0.0, 2.29], [2.16, 4.319, 2.29], [6.478, 0.0, 2.29], [6.478, 4.319, 2.29], [4.319, 4.319, 3.818], [4.319, 0.0, 3.818], [0.0, 4.319, 3.818], [0.0, 0.0, 3.818], [4.319, 6.478, 5.344], [4.319, 2.16, 5.344], [0.0, 6.478, 5.344], [0.0, 2.16, 5.344], [6.49, 2.161, 6.886], [6.48, 6.481, 6.843], [2.149, 2.166, 6.834], [2.145, 6.481, 6.854], [6.545, 4.351, 8.403], [6.541, 8.608, 8.406], [2.17, 4.283, 8.443], [2.169, 0.045, 8.44], [4.4, 4.498, 9.926], [4.394, 8.467, 9.929], [0.009, 4.661, 10.023], [8.646, 8.295, 10.022], [1.546, 2.15, 10.107], [4.076, 2.165, 11.333], [4.258, 6.479, 11.734], [2.369, 4.435, 11.854], [2.372, 8.53, 11.868], [6.54, 2.157, 11.854], [0.186, 6.478, 11.998], [8.37, 3.618, 12.476], [8.365, 0.692, 12.479], [5.436, 4.156, 12.541], [5.423, 0.167, 12.546], [1.914, 2.165, 12.613], [6.514, 6.484, 12.663], [2.332, 6.479, 13.296], [3.765, 2.156, 14.268], [6.629, 2.158, 14.344], [0.915, 5.001, 14.57], [0.914, 7.954, 14.573], [3.838, 5.032, 14.523], [3.835, 7.927, 14.531], [6.803, 5.075, 14.614], [6.799, 7.886, 14.616], [0.845, 2.152, 14.696], [2.425, 0.738, 16.405], [2.393, 6.478, 16.437], [2.428, 3.572, 16.39], [8.067, 0.74, 16.461], [8.158, 6.48, 16.506], [8.067, 3.57, 16.448], [5.252, 0.769, 16.344], [5.262, 6.48, 16.427], [5.251, 3.546, 16.33], [0.962, 7.952, 18.235], [0.965, 4.99, 18.216], [0.952, 2.162, 18.227], [6.668, 7.934, 18.271], [6.668, 5.009, 18.253], [6.658, 2.163, 18.304], [3.837, 7.939, 18.235], [3.836, 5.004, 18.218], [3.836, 2.164, 18.248], [8.179, 6.45, 20.005], [8.165, 3.602, 20.079], [8.163, 0.728, 20.07], [5.236, 6.45, 20.049], [5.235, 3.609, 20.12], [5.235, 0.726, 20.106], [2.376, 6.454, 20.025], [2.378, 3.597, 20.078], [2.38, 0.735, 20.064], [6.734, 5.064, 21.891], [6.717, 2.184, 21.884], [6.721, 7.859, 21.803], [3.775, 5.063, 21.928], [3.768, 2.167, 21.928], [3.778, 7.874, 21.864], [0.969, 5.039, 21.943], [0.957, 2.161, 21.941], [0.978, 7.89, 21.874]]}, "structure_relaxed_in_r2scan": {"lattice_angstrom": [[8.638, 0.0, 0.0], [0.0, 8.638, 0.0], [-4.105, 3.813, 37.143]], "species": ["Pd", "Pd", "Pd", "Pd", "Pd", "Pd", "Pd", "Pd", "Pd", "As", "Pd", "Pd", "In", "In", "In", "In", "Pd", "Pd", "Pd", "As", "As", "Pd", "Pd", "In", "In", "In", "In", "As", "As", "As", "As", "In", "In", "In", "In", "As", "As", "As", "As", "In", "In", "In", "In", "As", "As", "As", "As", "In", "In", "In", "In", "As", "As", "As", "As", "In", "In", "In", "In", "As", "As", "As", "As", "In", "In", "In", "In", "As", "As", "As", "As", "In", "In", "In", "In", "Pd", "Pd", "Pd", "Pd", "Pd", "As", "Pd", "Pd", "Pd", "Pd", "Pd", "As", "As", "As", "Pd", "Pd", "Pd", "Pd", "Pd", "Pd", "Pd", "Pd", "Pd", "Pd", "Pd", "Pd", "Pd", "Pd", "Pd", "Pd", "Pd", "Pd", "Pd", "Pd", "Pd", "Pd", "Pd", "Pd", "Pd", "Pd", "Pd", "Pd", "Pd", "Pd", "Pd", "Pd", "Pd", "Pd", "Pd", "Pd", "Pd", "Pd", "Pd", "Pd", "Pd", "Pd", "Pd", "Pd", "Pd"], "cartesian_positions_angstrom": [[0.747, 5.445, -13.463], [3.563, 5.451, -13.456], [0.694, 8.52, -13.378], [0.758, 2.726, -13.349], [3.644, 2.724, -13.332], [3.599, 8.464, -13.329], [6.509, 2.679, -13.232], [6.487, 5.493, -13.242], [6.466, 8.415, -13.129], [8.11, 6.889, -11.992], [1.991, 6.965, -11.57], [2.194, 1.345, -11.418], [4.684, 6.755, -11.501], [4.916, 1.306, -11.405], [8.127, 1.407, -11.383], [2.244, 4.121, -11.364], [8.094, 4.144, -11.191], [5.074, 4.046, -11.166], [6.658, 7.952, -10.158], [6.603, 5.323, -9.649], [2.235, 8.386, -9.589], [6.509, 2.02, -9.308], [2.769, 5.784, -9.239], [0.494, 4.429, -8.6], [4.48, 3.978, -8.461], [8.526, 0.069, -8.338], [4.682, -0.146, -8.405], [4.279, 6.302, -6.91], [4.34, 1.974, -6.824], [-0.0, 6.482, -6.862], [-0.001, 2.323, -6.931], [6.478, 2.16, -5.344], [6.478, 6.478, -5.344], [2.16, 2.16, -5.344], [2.16, 6.478, -5.344], [6.478, 4.319, -3.818], [6.478, 0.0, -3.818], [2.16, 4.319, -3.818], [2.16, 0.0, -3.818], [0.0, 0.0, -2.29], [0.0, 4.319, -2.29], [4.319, 0.0, -2.29], [4.319, 4.319, -2.29], [0.0, 2.16, -0.764], [0.0, 6.478, -0.764], [4.319, 2.16, -0.764], [4.319, 6.478, -0.764], [2.16, 6.478, 0.764], [2.16, 2.16, 0.764], [6.478, 6.478, 0.764], [6.478, 2.16, 0.764], [2.16, 0.0, 2.29], [2.16, 4.319, 2.29], [6.478, 0.0, 2.29], [6.478, 4.319, 2.29], [4.319, 4.319, 3.818], [4.319, 0.0, 3.818], [0.0, 4.319, 3.818], [0.0, 0.0, 3.818], [4.319, 6.478, 5.344], [4.319, 2.16, 5.344], [0.0, 6.478, 5.344], [0.0, 2.16, 5.344], [6.492, 2.16, 6.904], [6.483, 6.48, 6.854], [2.152, 2.163, 6.828], [2.141, 6.482, 6.87], [6.554, 4.351, 8.404], [6.552, 8.608, 8.406], [2.183, 4.276, 8.417], [2.183, 0.051, 8.417], [4.398, 4.5, 9.924], [4.394, 8.456, 9.925], [0.03, 4.662, 10.03], [8.669, 8.295, 10.028], [1.496, 2.159, 10.146], [4.059, 2.162, 11.296], [4.236, 6.477, 11.73], [2.356, 4.429, 11.873], [2.357, 8.531, 11.878], [6.509, 2.16, 11.853], [0.188, 6.479, 12.005], [8.368, 3.612, 12.483], [8.364, 0.702, 12.484], [5.42, 4.168, 12.537], [5.415, 0.151, 12.532], [1.897, 2.162, 12.644], [6.512, 6.478, 12.655], [2.323, 6.479, 13.342], [3.746, 2.154, 14.271], [6.624, 2.156, 14.343], [0.918, 4.985, 14.592], [0.913, 7.964, 14.592], [3.836, 5.033, 14.552], [3.836, 7.924, 14.553], [6.805, 5.079, 14.614], [6.798, 7.88, 14.613], [0.847, 2.15, 14.714], [2.425, 0.738, 16.428], [2.385, 6.477, 16.46], [2.429, 3.565, 16.417], [8.061, 0.734, 16.467], [8.16, 6.477, 16.509], [8.064, 3.576, 16.462], [5.248, 0.769, 16.352], [5.272, 6.476, 16.441], [5.246, 3.545, 16.346], [0.953, 7.949, 18.259], [0.96, 4.99, 18.242], [0.944, 2.155, 18.258], [6.668, 7.928, 18.289], [6.671, 5.018, 18.282], [6.661, 2.165, 18.32], [3.833, 7.93, 18.253], [3.834, 5.011, 18.242], [3.835, 2.159, 18.266], [8.177, 6.459, 20.049], [8.162, 3.599, 20.106], [8.148, 0.731, 20.096], [5.234, 6.456, 20.075], [5.232, 3.604, 20.134], [5.234, 0.729, 20.123], [2.375, 6.448, 20.051], [2.38, 3.598, 20.101], [2.386, 0.733, 20.089], [6.724, 5.064, 21.909], [6.704, 2.189, 21.924], [6.706, 7.868, 21.846], [3.781, 5.06, 21.957], [3.767, 2.172, 21.961], [3.779, 7.875, 21.899], [0.981, 5.038, 21.974], [0.961, 2.164, 21.97], [0.983, 7.894, 21.901]]}}], "notes_on_the_results": {"notes": ["in cell 1 the two interfaces together are rich in the semiconductor's anions, as the search could choose among a face's endings and add atoms; a real contact with fewer to draw on could have another barrier", "at electron barriers under 0.11 eV the Fermi level is inside r²SCAN's own conduction band, whose electrons may hold the barrier up", "in all of its cells the two crystals have mixed, so the interface isn't abrupt: the barrier there is that of the mixed layer found, and not of the contact's own crystal and face, and the interface energy includes the heat of that reaction, as far as this thin cell and short search let it go", "the search could add or remove atoms at the chemical potentials given, as if from a reservoir, and the interface energy includes what that gained; had the two crystals been their only source, with pure elements left over, the same cells would give −0.65 J/m², or less if those elements reacted in turn"]}, "run_times": ["structure search with the learned potential PET-MAD, 2 runs (69 to 134 atoms): 481 to 607 s each on 16 vCPUs (AMD EPYC).", "r²SCAN relaxation in our DFT code, 2 runs (69 to 134 atoms): 49 to 168 s each on 16 vCPUs (AMD EPYC).", "r²SCAN single point in our DFT code (69 atoms): 172 s on 16 vCPUs (AMD EPYC).", "r²SCAN single point in our DFT code (134 atoms): 545 s on 60 vCPUs (Intel Xeon)."]}